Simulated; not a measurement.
{"formula": "Ag4HgGe2S7", "space_group": "Cc", "property": "surface energy and band edges", "of": {"face": "(3 1 -2)", "terminations": ["Ag4HgGe2S7, with Ag at 0.83 Å beneath it as cut", "S, with Ag2HgS2 at 0.15 Å beneath it as cut"]}, "method": {"name": "r²SCAN on a slab, with HSE06 for the band edges that are marked so", "program": "dft", "known_error": "We haven't tested such a face's values against measurement."}, "notes": ["The surface stress is rough: in our test on one face of a metal, it went from 0.8 to 1.9 N/m with the mesh and the thickness.", "The cut breaks 4.4 Ag–S (2.48 to 2.72 Å), 2.2 Ge–S (2.18 to 2.30 Å), 1.1 Hg–S (2.54 to 2.72 Å) and 0.5 Ag–Ag (3.24 Å) bonds per nm², for the two new faces together.", "The Ag–Ag pairs were taken for bonds by their distances alone. Here those atoms are at most weakly bonded to each other, so those pairs are better read as contacts.", "The slab's two sides differ, so its energy and stress are their means, and any pair of numbers is in the order of the terminations.", "The slab is bare and stoichiometric. A learned potential (PET-OMat) chose its cut and starting positions, from which r²SCAN relaxed it, with its middle held. A reconstruction may have been missed.", "The values leave out spin–orbit coupling.", "The remaining notes are on the crystal's structure and ground state.", "r²SCAN puts Cu's and Ag's filled d levels too high, so such a compound's gap is typically 0.6 to 1.1 eV too narrow, and can close."], "caution": "Some of these results are doubtful; see the notes after them.", "values": {"mean_surface_energy_J_per_m2": 0.4, "ionisation_energy_eV": null, "electron_affinity_eV": null, "mean_tensile_surface_stress_averaged_over_directions_N_per_m": 0.2, "outer_atoms_move_out_from_slab_middle_A": [{"S": {"least": -0.19, "greatest": 0.31}, "Ag": {"least": -0.93, "greatest": -0.58}, "Ge": {"least": -0.85, "greatest": 0.3}, "Hg": -0.24}, {"S": 0.2}]}, "structure": {"cell": {"a": 17.621, "b": 6.818, "c": 10.585, "beta": 92.79}, "sites": [["Ag", "4a", 0, 0.1067, 0], ["Ag", "4a", 0.0644, 0.2815, 0.3645], ["Ag", "4a", 0.2144, 0.3136, 0.0716], ["Ag", "4a", 0.2775, 0.1711, 0.4555], ["Hg", "4a", 0.4293, 0.1648, 0.186], ["Ge", "4a", 0.1385, 0.179, 0.7119], ["Ge", "4a", 0.3487, 0.3291, 0.7844], ["S", "4a", 0.0495, 0.3299, 0.8215], ["S", "4a", 0.1074, 0.1254, 0.1683], ["S", "4a", 0.1638, 0.3384, 0.5404], ["S", "4a", 0.2439, 0.1703, 0.8556], ["S", "4a", 0.3147, 0.3594, 0.2522], ["S", "4a", 0.3902, 0.1855, 0.6122], ["S", "4a", 0.4342, 0.2882, 0.9418]], "relaxed_in": "r²SCAN", "starting_structure": "a calculated one from the Materials Project", "slab": {"atoms": 140, "thickness_A": 17.3, "surface_cell": {"a": 13.5, "b": 13.86, "gamma": 78.2}}}, "ground_state": {"method": "r²SCAN", "program": "dft", "energy_above_hull_meV_per_atom": 3, "magnetic_order": "none"}, "notes_on_the_results": {"notes": ["Once relaxed, the slab seems to have an electric field inside, which tilts its levels from one face to the other. So its levels are unreliable, and aren't given as values.", "Relaxing moves Ag atoms by up to 1.2 Å, so the values are of a face that has rearranged, and may no longer end as it was cut.", "The slab has next to no gap, because its faces have states of their own or charge passes between them. Moments or a larger reconstruction could open a gap and lower the energy.", "Another cut of this face, which the learned potential puts about as low or lower, wasn't calculated to the end or failed a check."]}, "run_times": {"this_property": ["The learned potential PET-OMat, first guess at the structure, which DFT may not use (28 atoms): 10 s on 4 vCPUs (AMD EPYC).", "The learned potential PET-OMat, screening and relaxations of candidate slabs, 7 runs: from 80 s (at most 128 atoms, 1 face) to 13 min (at most 128 atoms, 16 faces) on 16 vCPUs, summing to 32 min.", "r²SCAN single point, 45 runs: from 29 s (28 atoms, 54 k-points) to 16 min (168 atoms, 24 k-points, cell with vacuum) on 16 vCPUs (AMD EPYC), summing to 3.3 h.", "r²SCAN relaxation in a fixed cell, 4 runs (cell with vacuum): from 2.7 min (84 atoms, 4 k-points, 8 steps) to 13 min (140 atoms, 9 k-points, 11 steps) on 16 vCPUs (AMD EPYC), summing to 24 min.", "r²SCAN single point with band energies, 2 runs: 19 s (28 atoms, 30 k-points, bands at 1 k-point) and 15 min (140 atoms, 20 k-points, bands at 14 k-points, cell with vacuum) on 16 vCPUs (AMD EPYC).", "HSE06 single point with band energies (28 atoms, 30 k-points, bands at 3 k-points): 1.7 min on 32 vCPUs (AMD EPYC).", "HSE06 single point (84 atoms, 4 k-points, cell with vacuum): 3.6 h on 32 vCPUs (Intel Xeon).", "Together these used 186 vCPU-hours.", "These runs were for 12 cuts of its faces together."]}}